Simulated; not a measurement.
{"title": "Selective deposition: Ru(EtCp)(NC₄H₄) [(ethylcyclopentadienyl)(pyrrolyl)ruthenium] on a layer of the inhibitor aniline on bare Ru(0001)", "layer": {"each_molecule_binds_by": "aniline → C₆H₆N* + ½ H₂", "molecules_in_the_full_cell": 3, "molecules_per_nm2": 1.9, "note": "The layer is taken as given here, whether or not it would form and last at a process's temperature."}, "notation": "A star marks what is bound to the surface, and an inhibitor's group is written as its formula in square brackets.", "series": [{"series": "Selective deposition: Ru(EtCp)(NC₄H₄) [(ethylcyclopentadienyl)(pyrrolyl)ruthenium] on a layer of aniline on each surface", "what_changes": "the surface"}, {"series": "Selective deposition: each precursor on a layer of aniline on bare Ru(0001)", "what_changes": "the precursor"}, {"series": "Selective deposition: Ru(EtCp)(NC₄H₄) [(ethylcyclopentadienyl)(pyrrolyl)ruthenium] on a layer of each inhibitor on bare Ru(0001)", "what_changes": "the inhibitor"}], "method": {"slab": "The slab was cut from the bulk crystal, with 4 atomic layers. The lowest 2 are held at the bulk's places. Its pattern was then repeated in a wider cell. Learned potentials proposed the layer's packing. For this record DFT relaxed all but the 50 held atoms of the slab's 139 (Ru₁₀₀C₁₈H₁₈N₃), in a periodic cell of 13.49 by 13.49 Å at 120° (1.57 nm²) that is 27.5 Å high. Those atoms and that height are the full layer's.", "dft": "Plane-wave PAW DFT, with a cutoff of 510 eV (around which the plane waves fade out), a 2×2 mesh of k-points shifted from Γ by 0.5 and 0.5 of a step, Gaussian smearing of 0.2 eV and a dipole correction. Each gas is one molecule in a box, at the same cutoff. Structures were converged on r²SCAN+rVV10's own forces, to 0.05 eV/Å, or at worst 0.1, unless a doubt says otherwise, by our optimiser, in which a learned potential only chooses the next point. Each energy is then a single point with a search for lower electronic states, magnetic ones included. The values in optB88-vdW and rev-vdW-DF2 are such single points on r²SCAN+rVV10's structures, and not those methods' own minima or saddles.", "search": "The structures were proposed by the potential PET-MAD (PET-MAD-S 1.6, learned from r²SCAN without spin), with D3(BJ) added. For binding, the whole precursor was dropped on the layer from up to 32 starts, and the lowest were briefly annealed with the layer. A reaction's own start counts as bound too, unless the potential's way in to it has a hump that would hinder it. A lower start behind such a hump is noted, or listed as a reaction if it binds by over 1.8 eV. Each search's energies count from the lowest, in DFT, of a few forms of the layer alone, among them any lower one that it had itself made. These reactions were searched, unless a note says otherwise: the sort that is fastest on the clean face and up to two others, at the roomiest places that the layer leaves, and the likeliest of a few sorts of attack on the inhibitor. For each, the precursor was lowered into the layer from up to 32 starts, held with its bonds half made, and annealed. The lowest structures were climbed to saddles, or scanned along those bonds. Where the top was low, the precursor was also drawn back out by stages, to look for a higher point on its way in. DFT then converged the best path's top and its products, but didn't follow the path between them. A saddle has a negative curvature in DFT along the reacting bonds, and may have soft unstable motions besides. Where none was reached, the top is a structure that springs held, without the springs' energy, which can lie above or below the true saddle. Where the way in has a top too, the values are for the one whose free energy at 500 K is estimated to be higher, and each rate takes whichever is higher by its own method and temperature. A second learned potential also annealed some of the best structures, and its structure is used where DFT found that clearly lower. A lower pose or path, or another reaction altogether, may exist.", "states": "All of these are r²SCAN+rVV10's, unless a key names another method. An atom's number is its place in the cell, and a bonded neighbour is any atom within about 1.3 times the sum of the covalent radii, which at a saddle can be a mere contact. Energies count from the surface before the step, with any arriving gas far away. The dipole is the whole cell's, and is positive where its positive end is on top. The room above a site is the mean distance to the inhibitors' nearest heavy atom from points 1.5, 3 and 4.5 Å above it, each counted up to 6 Å. Positions are those of the precursor and the atoms that hold it, with the vacuum along +z.", "rates": "Rates are by transition-state theory, from each named method's energies on r²SCAN+rVV10's structures, with a value for each temperature. The spread is the range of the methods' logarithms. rev-vdW-DF2 and optB88-vdW are close kin, so their agreement shows little. Gases are ideal, with their translation, rigid rotation, symmetry number and spin. Estimated vibrations come from a rule of ours, which turns a gas's rigid motions into soft vibrations and is fitted to calculated ones, so their prefactors are only typical ones. On 919 calculated states, most of them outside that fit, it misses the free energy's thermal part by 12% on average (about 13-fold in a rate at 280 °C), and by far more with bulky ligands, so it's shifted to match a like calculated state where there is one. For a bulky precursor that is bonded or reacting on an insulator's layer, that shift instead comes from fits of ours to how tightly its structure is held, made on about 4,000 calculated states. With each face left out in turn, they miss those states' thermal part by 5% on average (about threefold in a rate at 250 °C). They're less sure in the most crowded states, and at a top that is no saddle. On a conductor's layer the same fits are used, and are less sure, since they were made on insulators. They're corrected there by half of their mean miss on the clean face, for that precursor or else for others. Where a large freed ligand's level on a layer has only an estimate, that is corrected by its mean miss on the clean faces for which we calculated the vibrations. Every site is taken to cover 0.2 nm², to match the calculated one, to ignore its neighbours and to trap each molecule that strikes it while it's empty. Desorption follows from that by detailed balance. “At once” marks a constant over kT/h, about 10¹³ s⁻¹, where this theory fails and no spread is given. A reaction's rate is how fast an unreacted site is converted for good, if that were its only reaction. A product can fall back until its by-product leaves, or until a further step uses it up, which is assumed to take a second. Only the time that a site spends unreacted is counted, so a rate can exceed that step's. An H atom that splits off an arriving molecule on a metal is assumed not to return. The rate includes the wait for a molecule, so it can't exceed the collisions, and methods that all reach that limit may still differ on the barrier. Tunnelling, other conformers and a weakly bound molecule's free gliding are left out, so the spread isn't the whole error. These are single steps on an ideal face, and not rates of growth."}, "known_errors": ["This method's transition states missed our check against measurements: r²SCAN+rVV10 put 18 of 19, mostly of small molecules on silicon and metals, lower against the gas than experiments do, and was off by 0.38 eV on average (76% of their mean size, or 3.7 decades in a rate at 250 °C), and rev-vdW-DF2 by 0.30 eV (59%). A second check judged r²SCAN+rVV10's mean errors by pass marks that we fixed beforehand. Its measurements are mostly of small molecules, and its desorptions mostly of weakly bound ones, near 200 K. The 55 free-energy barriers to desorption from metals were 22% off, mostly too high, which passes, but is no better than guessing one value for all (rev-vdW-DF2 was 30% off, mostly too low, and misses). Without Au and Ag r²SCAN+rVV10's error is 32%, which would miss. The 31 on bare oxides and graphite were 18% off, which passes (rev-vdW-DF2 was 29% off, and misses). The 20 prefactors of desorption were 1.5 decades off, mostly too high, which only just passes, but is no better than guessing one value for all. The 16 free-energy barriers to a first reaction on metals were 26% off, mostly too low, which misses (rev-vdW-DF2 was 26% off, mostly too low, and misses). The 14 free-energy barriers to a layer's decomposition on metals were 51% off, mostly too high, which misses, and is no better than guessing one value for all (rev-vdW-DF2 was 50% off, and misses). The worst was four times too high, in a perfect layer that left its fragments no free site, and 3 more layers gave no value. The 10 chances that a precursor reacts at a collision were 4.2 decades off, too high in 8, which misses, and is no better than guessing one value for all (rev-vdW-DF2 was 4.0 decades off, too high in 8, and misses). About half of those references are our estimates from the dose that saturates a face, whereas the calculation is for its best site. The 12 chances that H₂ or CH₄ reacts at a collision with a metal were 1.6 decades off, too high in 12, which passes (rev-vdW-DF2 was 1.0 decades off, too high in 10, and passes). The 43 full layers' densities were 27% off, which misses. On metals the outcome was right for 42 of 43 molecules that react on heating, and 18 of 27 that leave whole, which misses. Another 5 of its slowest cases hadn't ended. No rate was checked for a precursor of Mo, Ru or Hf, on a native oxide, or for any precursor on a layer.", "The layer is one packing in a small periodic cell, on an ideal slab, and a missing molecule repeats in every cell. A real layer has a range of gaps, and boundaries and dirt, and can spread aside to make room. A co-reactant can also change it, as by hydrolysing a silane's remaining ligands. So these numbers don't say whether a real film grows. No barrier in a layer has been checked against a measurement.", "Forty cases on layers were searched again, from another seed and with twice the effort. In r²SCAN+rVV10, 76 bound states moved by 0.06 eV on average (5% of the binding), and three were lower by 0.2 to 0.9 eV. 126 reactions' tops moved by 0.15 eV (13% of their mean distance from the gas's level): 12 were lower by 0.2 to 1.3 eV, and 14 higher by 0.2 to 1.0. So the fastest rate at 250 °C moved over a hundredfold on 17 of 75 faces. Both searches share their potentials and their rules for sites, and can miss the same path.", "Outside the rates, energies are electronic ones, extrapolated to no smearing, with no zero-point, thermal or entropy terms and no spin–orbit coupling. They hold for this slab and coverage, and the slab's size wasn't varied for this case.", "These are calculated steps on ideal slabs, and no forecast of whether or where a film grows, even where the methods agree. A rule that we built on such steps called 22 of 50 published cases of selective deposition rightly (44%), where always saying “no selectivity” gets 25."], "on_the_full_layer": {"the_layer_alone": {"room_above_the_roomiest_site_Å": 3.2, "work_function_eV": 3.72, "dipole_e_Å": 1.22}, "binding": {"doubts": ["Some of these results are doubtful; see the notes after them."], "value": {"quantity": "adsorption energy of the whole precursor, which is negative where it binds", "eV": {"r²SCAN+rVV10": -1.78, "optB88-vdW": -1.72, "rev-vdW-DF2": -1.54}, "agreement": "The slab's 3 methods with dispersion agree on the sign, and span 0.24 eV, or 13% of r²SCAN+rVV10's value."}, "held_by": "bonding of its Ru to an inhibitor's N, bonding of its Ru to the face's Ru and hydrogen bonding of its N to an inhibitor's H", "shortest_distances_Å": {"its Ru to the face's Ru": 2.73, "its Ru to an inhibitor's N": 2.07}, "height_of_its_Ru_above_the_undisturbed_layer's_highest_heavy_atom_Å": 0.2, "bader_charge_of_the_bound_molecule_e": -0.09, "notes_on_the_results": {"doubts": ["The search moved inhibitors by up to 2.8 Å across the face, and the energies include that. No barrier to those moves was calculated, so the layer may block more than this shows."]}}, "reactions": [{"sort": "scission of its Ru–NC₄H₄ bond", "equation": "Ru(EtCp)(NC₄H₄) → Ru(EtCp)* + NC₄H₄*", "outcome": "Its products didn't keep their bonds as DFT relaxed them."}, {"sort": "scission of one of its C–H bonds", "equation": "Ru(EtCp)(NC₄H₄) → C₁₁H₁₂NRu* + H*, by C–H scission"}, {"sort": "an attack at the inhibitor's own N–H", "equation": "[C₆H₅N]H* + Ru(EtCp)(NC₄H₄) → [C₆H₅N]Ru(NC₄H₄)* + EtCpH, where the product has changes beyond this equation (with all the products on the surface, 1 C–H bond parted)", "outcome": "DFT converged a saddle, which in the learned potential leads from the whole precursor to the products.", "doubts": ["Its way in between the inhibitors wasn't followed all the way from the gas, and may have a higher point.", "Some of these results are doubtful; see the notes after them."], "values": [{"quantity": "energy of the saddle, from the layer and the gas apart", "eV": {"r²SCAN+rVV10": 0.16, "optB88-vdW": 0.18, "rev-vdW-DF2": 0.28}, "agreement": "The slab's 3 methods with dispersion agree on the sign, and span 0.12 eV, or 75% of r²SCAN+rVV10's value."}, {"quantity": "barrier, from the bound precursor to the saddle", "eV": {"r²SCAN+rVV10": 1.94, "optB88-vdW": 1.91, "rev-vdW-DF2": 1.82}, "agreement": "The slab's 3 methods with dispersion span 0.12 eV, or 6% of r²SCAN+rVV10's value."}, {"quantity": "reaction energy with all the products on the surface, from the layer and the gas apart", "eV": {"r²SCAN+rVV10": -0.4, "optB88-vdW": -0.41, "rev-vdW-DF2": -0.27}, "agreement": "The slab's 3 methods with dispersion agree on the sign, and span 0.14 eV, or 35% of r²SCAN+rVV10's value."}, {"quantity": "reaction energy with its last product in the gas, from the layer and the gas apart", "eV": {"r²SCAN+rVV10": 0.01, "optB88-vdW": -0.14, "rev-vdW-DF2": -0.02}, "agreement": "The slab's 3 methods with dispersion lie on both sides of zero, and span 0.15 eV."}], "states": [{"state": "the reaction's top", "energy_eV": 0.16, "lengths_Å": {"H108–C141": 1.3, "Ru140–N101": 1.98, "N101–H108": 1.41, "Ru140–C141": 3.24, "Ru140–C142": 3.34, "Ru140–C145": 2.77, "Ru140–C146": 2.27, "Ru140–C147": 2.66}, "height_of_its_Ru_above_the_undisturbed_layer's_highest_heavy_atom_Å": 0.0, "bonded_neighbours_Å": {"N101": "C102 1.37, Ru140 1.98, Ru78 2.04", "H108": "C141 1.30", "Ru140": "N101 1.98, C159 2.06, C146 2.27, C160 2.53, Ru77 2.50, Ru78 2.66, Ru98 2.73", "C141": "H148 1.09, H108 1.30, C147 1.45, C142 1.46"}, "bader_charges_e": {"N101": -1.08, "H108": 0.29, "Ru140": 0.6, "C141": -0.15}, "work_function_eV": 4.05, "dipole_e_Å": 0.93}, {"state": "the products on the surface", "energy_eV": -0.4, "lengths_Å": {"H108–C141": 1.09, "Ru140–N101": 1.95, "N101–H108": 2.39, "Ru140–C141": 3.12, "Ru140–C142": 3.28, "Ru140–C145": 2.83, "Ru140–C146": 2.15, "Ru140–C147": 2.23}, "height_of_its_Ru_above_the_undisturbed_layer's_highest_heavy_atom_Å": 0.1, "bonded_neighbours_Å": {"N101": "C102 1.37, Ru140 1.95, Ru78 2.00", "H108": "C141 1.09", "Ru140": "N101 1.95, C159 2.09, C146 2.15, C147 2.23, Ru77 2.55, Ru78 2.75, Ru98 2.89", "C141": "H108 1.09, H148 1.10, C142 1.50, C147 1.51"}, "bader_charges_e": {"N101": -1.07, "H108": 0.01, "Ru140": 0.64, "C141": 0.04}, "work_function_eV": 3.84, "dipole_e_Å": 1.11}, {"state": "the surface without what leaves", "energy_eV": 0.01, "lengths_Å": {"Ru140–N101": 1.98}, "height_of_its_Ru_above_the_undisturbed_layer's_highest_heavy_atom_Å": 0.0, "bonded_neighbours_Å": {"N101": "C102 1.36, Ru140 1.98, Ru78 2.01", "Ru140": "N101 1.98, N157 2.24, C158 2.19, C161 2.24, C159 2.27, C160 2.29, Ru77 2.54, Ru78 2.62, Ru98 2.74"}, "bader_charges_e": {"N101": -1.09, "Ru140": 0.57}, "work_function_eV": 3.65, "dipole_e_Å": 1.28}], "notes_on_the_results": {"doubts": ["Bonds that the equation doesn't show have changed in the reaction's top (C159–H163 parted), and its energy includes that.", "Bonds that the equation doesn't show have changed in the products on the surface (C159–H163 parted), and its energy includes that."]}}], "rates": {"celsius": [150, 250, 350], "gas_pressure_Pa": 10, "log10_collisions_with_a_site_per_second": [4.2, 4.2, 4.1], "the_whole_molecule": {"vibrations": "estimated", "entropy_of_adsorption_J_per_mol_K_at_250_C_and_1_bar": -188, "desorption": {"log10_prefactor_per_second_at_250_C": 17.8, "arrhenius_activation_energy_eV_at_250_C": {"r²SCAN+rVV10": 1.72, "rev-vdW-DF2": 1.47, "optB88-vdW": 1.66}, "log10_rate_constant_per_second": {"r²SCAN+rVV10": [-2.7, 1.2, 3.9], "rev-vdW-DF2": [0.2, 3.6, 5.9], "optB88-vdW": [-2.0, 1.8, 4.4], "spread": [2.9, 2.4, 2.0]}}, "log10_share_of_sites_taken_if_it_did_not_react": {"r²SCAN+rVV10": [0.0, 0.0, -0.2], "rev-vdW-DF2": [0.0, -0.1, -1.8], "optB88-vdW": [0.0, 0.0, -0.4], "spread": [0.0, 0.1, 1.6]}}, "reactions": [{"equation": "Ru(EtCp)(NC₄H₄) → C₁₁H₁₂NRu* + H*, by C–H scission"}, {"equation": "[C₆H₅N]H* + Ru(EtCp)(NC₄H₄) → [C₆H₅N]Ru(NC₄H₄)* + EtCpH, where the inhibitor's group is in square brackets, and the product has changes beyond this equation (with all the products on the surface, 1 C–H bond parted)", "vibrations": "estimated", "over_its_transition_state_from_the_bound_molecule": {"log10_prefactor_per_second_at_250_C": 12.6, "log10_rate_constant_per_second": {"r²SCAN+rVV10": [-7.8, -3.9, -1.2], "rev-vdW-DF2": [-6.3, -2.7, -0.2], "optB88-vdW": [-7.3, -3.5, -0.9], "spread": [1.5, 1.2, 1.0]}}, "log10_rate_per_site_per_second_if_it_were_the_only_reaction": {"r²SCAN+rVV10": [-7.8, -3.9, -1.4], "rev-vdW-DF2": [-6.3, -2.8, -2.0], "optB88-vdW": [-7.3, -3.5, -1.4], "spread": [1.5, 1.1, 0.6]}}]}}, "on_the_layer_with_one_molecule_missing": {"the_layer_alone": {"room_above_the_roomiest_site_Å": 4.9, "work_function_eV": 4.07, "dipole_e_Å": 0.94}, "binding": {"value": {"quantity": "adsorption energy of the whole precursor, which is negative where it binds", "eV": {"r²SCAN+rVV10": -3.64, "optB88-vdW": -3.26, "rev-vdW-DF2": -3.29}, "agreement": "The slab's 3 methods with dispersion agree on the sign, and span 0.38 eV, or 10% of r²SCAN+rVV10's value."}, "held_by": "bonding of its Ru to the face's Ru, bonding of its N to the face's Ru and bonding of its C to the face's Ru", "shortest_distances_Å": {"its N to the face's Ru": 2.1, "its Ru to the face's Ru": 2.55}, "height_of_its_Ru_above_the_undisturbed_layer's_highest_heavy_atom_Å": 0.0, "bader_charge_of_the_bound_molecule_e": -0.42}, "reactions": [{"sort": "scission of its Ru–NC₄H₄ bond", "equation": "Ru(EtCp)(NC₄H₄) → Ru(EtCp)* + NC₄H₄*"}], "not_searched": ["No further reaction was searched, since in the learned potential the precursor reacts freely with the face itself."], "note_on_the_rates": "The bound precursor hardly leaves at these temperatures, so its metal is taken up however slowly it then reacts.", "rates": {"celsius": [150, 250, 350], "gas_pressure_Pa": 10, "log10_collisions_with_a_site_per_second": [4.2, 4.2, 4.1], "the_whole_molecule": {"vibrations": "estimated", "entropy_of_adsorption_J_per_mol_K_at_250_C_and_1_bar": -206, "desorption": {"log10_prefactor_per_second_at_250_C": 18.7, "arrhenius_activation_energy_eV_at_250_C": {"r²SCAN+rVV10": 3.58, "rev-vdW-DF2": 3.23, "optB88-vdW": 3.2}, "log10_rate_constant_per_second": {"r²SCAN+rVV10": [-24.0, -15.8, -10.3], "rev-vdW-DF2": [-19.8, -12.4, -7.4], "optB88-vdW": [-19.4, -12.1, -7.2], "spread": [4.6, 3.7, 3.1]}}, "log10_share_of_sites_taken_if_it_did_not_react": {"r²SCAN+rVV10": [0.0, 0.0, 0.0], "rev-vdW-DF2": [0.0, 0.0, 0.0], "optB88-vdW": [0.0, 0.0, 0.0], "spread": [0.0, 0.0, 0.0]}}, "reactions": [{"equation": "Ru(EtCp)(NC₄H₄) → Ru(EtCp)* + NC₄H₄*"}]}}, "run_times": ["annealing of the layer with the learned potential PET-MAD and D3(BJ), 2 runs (126 to 139 atoms): 431 to 497 s each on 16 vCPUs (AMD EPYC).", "search for the precursor's poses on the layer with the learned potential PET-MAD and D3(BJ), 2 runs (152 to 165 atoms): 944 to 1,207 s each on 16 vCPUs (AMD EPYC).", "search for the precursor's reaction in the layer with the learned potential PET-MAD and D3(BJ), 4 runs (152 to 165 atoms): 1,925 to 4,404 s each on 16 vCPUs (AMD EPYC, Intel Xeon).", "r²SCAN+rVV10 relaxation of a molecule in the DFT code, with the learned potential PET-MAD choosing the steps (26 atoms): 93 s on 16 vCPUs (AMD EPYC).", "r²SCAN+rVV10 single point of a molecule in the DFT code, with a search for lower electronic states (26 atoms): 46 s on 16 vCPUs (AMD EPYC).", "r²SCAN+rVV10 relaxation, with the learned potential PET-MAD choosing the steps, 12 runs (126 to 165 atoms): 83 to 1,634 s each on 16 vCPUs (AMD EPYC, Intel Xeon).", "anneals by molecular dynamics, and relaxations with a learned potential, and not DFT, 7 runs (152 to 165 atoms): 90 to 261 s each on one shared H100.", "r²SCAN+rVV10 single point, with a search for lower electronic states, 12 runs (126 to 165 atoms): 1,589 to 9,294 s each on 16 vCPUs (AMD EPYC, Intel Xeon).", "r²SCAN+rVV10 search for a saddle in the DFT code, with the learned potential PET-MAD choosing the steps, 5 runs (152 to 165 atoms): 375 to 2,174 s each on 16 vCPUs (AMD EPYC, Intel Xeon).", "r²SCAN+rVV10 relaxation of a molecule in the DFT code, with the learned potential PET-MAD choosing the steps (17 atoms): 179 s on 8 vCPUs (Intel Xeon).", "r²SCAN+rVV10 single point of a molecule in the DFT code, with a search for lower electronic states (17 atoms): 286 s on 8 vCPUs (Intel Xeon).", "rev-vdW-DF2 single point, with a search for lower electronic states, 11 runs (126 to 165 atoms): 706 to 2,658 s each on 16 vCPUs (AMD EPYC, Intel Xeon).", "optB88-vdW single point, with a search for lower electronic states, 11 runs (126 to 165 atoms): 760 to 3,084 s each on 16 vCPUs (AMD EPYC, Intel Xeon).", "rev-vdW-DF2 single point of a molecule in the DFT code, with a search for lower electronic states (26 atoms): 108 s on 16 vCPUs (Intel Xeon).", "optB88-vdW single point of a molecule in the DFT code, with a search for lower electronic states (26 atoms): 20 s on 16 vCPUs (AMD EPYC).", "rev-vdW-DF2 single point of a molecule in the DFT code, with a search for lower electronic states (17 atoms): 34 s on 8 vCPUs (Intel Xeon).", "optB88-vdW single point of a molecule in the DFT code, with a search for lower electronic states (17 atoms): 35 s on 8 vCPUs (Intel Xeon)."]}